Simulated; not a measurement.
{"series": "Responses to fields and strains: GaN with 12 Zn on cation sites and 12 X on cation sites, in a cell of 48 formula units, stress-free", "what_changes": "the element X", "about": "These values are gathered from the members' own records, and the series may have further members that aren't given here. A pair of members is compared in the methods that have both. The methods disagree on it if two put it in opposite orders, each by more than any stated margin, and it's otherwise too close to tell if one is within that margin. Signs are counted likewise. A percentage is null where the mean size is within the margin. Agreement between methods doesn't show that they're right.", "quantities": [{"quantity": "the wurtzite phase's static permittivity along c", "methods_and_checks": ["DFT, for one domain at 0 K, from structures that the learned potential PET-MAD proposed. Each functional has its own relaxations. Against measurements, the static permittivity of stress-free cells in r²SCAN+rVV10 had errors of +0 to +1% (2 values) in GaN."], "members": [{"member": "Ti", "r²SCAN+rVV10": 13.78, "r²SCAN": 13.91, "PBEsol": 14.84, "LDA": 14.38, "HSE06": 13.45}, {"member": "Zr", "r²SCAN+rVV10": 19.99, "r²SCAN": 20.12, "PBEsol": 24.59, "LDA": 22.99, "HSE06": 20.65}, {"member": "Hf", "r²SCAN+rVV10": 15.89, "r²SCAN": 15.47, "PBEsol": 16.95, "LDA": 16.89, "HSE06": 16.08}, {"member": "Si", "r²SCAN+rVV10": 10.76, "r²SCAN": 10.86, "PBEsol": 11.46, "LDA": 10.99, "HSE06": 10.52}, {"member": "Ge", "r²SCAN+rVV10": 11.29, "r²SCAN": 11.4, "PBEsol": 12.26, "LDA": 11.63, "HSE06": 10.83}, {"member": "Sn", "note": "Its own record lists a doubt. In r²SCAN+rVV10 and r²SCAN the wurtzite phase's gap is under 0.6 eV, where a functional's error in the gap can weigh heavily on the responses.", "r²SCAN+rVV10": 13.33, "r²SCAN": 13.4, "HSE06": 12.02}], "agreement": {"margin": 0.05, "all methods": {"on_each_member's_sign": {"agree": 6, "disagree": 0}, "on_each_pair's_order": {"agree": 15, "disagree": 0}}, "r²SCAN against r²SCAN+rVV10": {"on_each_member's_sign": {"agree": 6, "disagree": 0}, "on_each_pair's_order": {"agree": 15, "disagree": 0}, "mean_difference": 0.02, "mean_absolute_difference_as_percent_of_the_mean_size": 1.1, "mean_absolute_difference_in_changes_between_members_as_percent_of_their_mean_size": 4.9}, "HSE06 against r²SCAN+rVV10": {"on_each_member's_sign": {"agree": 6, "disagree": 0}, "on_each_pair's_order": {"agree": 15, "disagree": 0}, "mean_difference": -0.248, "mean_absolute_difference_as_percent_of_the_mean_size": 3.8, "mean_absolute_difference_in_changes_between_members_as_percent_of_their_mean_size": 19.7}, "PBEsol against r²SCAN+rVV10": {"on_each_member's_sign": {"agree": 5, "disagree": 0}, "on_each_pair's_order": {"agree": 10, "disagree": 0}, "mean_difference": 1.68, "mean_absolute_difference_as_percent_of_the_mean_size": 11.7, "mean_absolute_difference_in_changes_between_members_as_percent_of_their_mean_size": 34.2}, "LDA against r²SCAN+rVV10": {"on_each_member's_sign": {"agree": 5, "disagree": 0}, "on_each_pair's_order": {"agree": 10, "disagree": 0}, "mean_difference": 1.03, "mean_absolute_difference_as_percent_of_the_mean_size": 7.2, "mean_absolute_difference_in_changes_between_members_as_percent_of_their_mean_size": 26.9}}}, {"quantity": "the wurtzite phase's e33, in C/m²", "methods_and_checks": ["DFT, for one domain at 0 K, from structures that the learned potential PET-MAD proposed. Each functional has its own relaxations. This quantity wasn't checked against measurements in GaN."], "members": [{"member": "Ti", "r²SCAN+rVV10": 1.05, "r²SCAN": 0.96, "PBEsol": 1.04, "LDA": 1.12, "HSE06": 0.96}, {"member": "Zr", "r²SCAN+rVV10": 2.74, "r²SCAN": 2.63, "PBEsol": 2.89, "LDA": 3.04, "HSE06": 2.63}, {"member": "Hf", "r²SCAN+rVV10": 2.51, "r²SCAN": 2.29, "PBEsol": 2.54, "LDA": 2.75, "HSE06": 2.48}, {"member": "Si", "r²SCAN+rVV10": 0.79, "r²SCAN": 0.73, "PBEsol": 0.78, "LDA": 0.84, "HSE06": 0.77}, {"member": "Ge", "r²SCAN+rVV10": 0.7, "r²SCAN": 0.63, "PBEsol": 0.66, "LDA": 0.72, "HSE06": 0.67}, {"member": "Sn", "note": "Its own record lists a doubt. In r²SCAN+rVV10 and r²SCAN the wurtzite phase's gap is under 0.6 eV, where a functional's error in the gap can weigh heavily on the responses.", "r²SCAN+rVV10": 1.03, "r²SCAN": 0.95, "HSE06": 0.96}], "agreement": {"margin": 0.015, "all methods": {"on_each_member's_sign": {"agree": 6, "disagree": 0}, "on_each_pair's_order": {"agree": 14, "disagree": 0, "too_close_to_tell": 1}}, "r²SCAN against r²SCAN+rVV10": {"on_each_member's_sign": {"agree": 6, "disagree": 0}, "on_each_pair's_order": {"agree": 14, "disagree": 0, "too_close_to_tell": 1}, "mean_difference": -0.105, "mean_absolute_difference_as_percent_of_the_mean_size": 7.1, "mean_absolute_difference_in_changes_between_members_as_percent_of_their_mean_size": 6.0}, "HSE06 against r²SCAN+rVV10": {"on_each_member's_sign": {"agree": 6, "disagree": 0}, "on_each_pair's_order": {"agree": 14, "disagree": 0, "too_close_to_tell": 1}, "mean_difference": -0.0583, "mean_absolute_difference_as_percent_of_the_mean_size": 4.0, "mean_absolute_difference_in_changes_between_members_as_percent_of_their_mean_size": 4.4}, "PBEsol against r²SCAN+rVV10": {"on_each_member's_sign": {"agree": 5, "disagree": 0}, "on_each_pair's_order": {"agree": 10, "disagree": 0}, "mean_difference": 0.024, "mean_absolute_difference_as_percent_of_the_mean_size": 3.1, "mean_absolute_difference_in_changes_between_members_as_percent_of_their_mean_size": 7.2}, "LDA against r²SCAN+rVV10": {"on_each_member's_sign": {"agree": 5, "disagree": 0}, "on_each_pair's_order": {"agree": 10, "disagree": 0}, "mean_difference": 0.136, "mean_absolute_difference_as_percent_of_the_mean_size": 8.7, "mean_absolute_difference_in_changes_between_members_as_percent_of_their_mean_size": 12.9}}}, {"quantity": "the wurtzite phase's d33 with its plane clamped, in pm/V", "methods_and_checks": ["DFT, for one domain at 0 K, from structures that the learned potential PET-MAD proposed. Each functional has its own relaxations. This quantity wasn't checked against measurements in GaN."], "members": [{"member": "Ti", "r²SCAN+rVV10": 3.59, "r²SCAN": 3.32, "PBEsol": 3.76, "LDA": 3.81, "HSE06": 3.29}, {"member": "Zr", "r²SCAN+rVV10": 13.51, "r²SCAN": 12.88, "PBEsol": 15.53, "LDA": 15.46, "HSE06": 12.98}, {"member": "Hf", "r²SCAN+rVV10": 12.22, "r²SCAN": 11.0, "PBEsol": 13.25, "LDA": 13.66, "HSE06": 12.35}, {"member": "Si", "r²SCAN+rVV10": 1.98, "r²SCAN": 1.85, "PBEsol": 2.06, "LDA": 2.06, "HSE06": 1.95}, {"member": "Ge", "r²SCAN+rVV10": 1.84, "r²SCAN": 1.69, "PBEsol": 1.84, "LDA": 1.88, "HSE06": 1.8}, {"member": "Sn", "note": "Its own record lists a doubt. In r²SCAN+rVV10 and r²SCAN the wurtzite phase's gap is under 0.6 eV, where a functional's error in the gap can weigh heavily on the responses.", "r²SCAN+rVV10": 3.21, "r²SCAN": 2.99, "HSE06": 3.02}], "agreement": {"margin": 0.05, "all methods": {"on_each_member's_sign": {"agree": 6, "disagree": 0}, "on_each_pair's_order": {"agree": 15, "disagree": 0}}, "r²SCAN against r²SCAN+rVV10": {"on_each_member's_sign": {"agree": 6, "disagree": 0}, "on_each_pair's_order": {"agree": 15, "disagree": 0}, "mean_difference": -0.437, "mean_absolute_difference_as_percent_of_the_mean_size": 7.2, "mean_absolute_difference_in_changes_between_members_as_percent_of_their_mean_size": 7.8}, "HSE06 against r²SCAN+rVV10": {"on_each_member's_sign": {"agree": 6, "disagree": 0}, "on_each_pair's_order": {"agree": 15, "disagree": 0}, "mean_difference": -0.16, "mean_absolute_difference_as_percent_of_the_mean_size": 3.4, "mean_absolute_difference_in_changes_between_members_as_percent_of_their_mean_size": 4.8}, "PBEsol against r²SCAN+rVV10": {"on_each_member's_sign": {"agree": 5, "disagree": 0}, "on_each_pair's_order": {"agree": 10, "disagree": 0}, "mean_difference": 0.66, "mean_absolute_difference_as_percent_of_the_mean_size": 10.0, "mean_absolute_difference_in_changes_between_members_as_percent_of_their_mean_size": 14.9}, "LDA against r²SCAN+rVV10": {"on_each_member's_sign": {"agree": 5, "disagree": 0}, "on_each_pair's_order": {"agree": 10, "disagree": 0}, "mean_difference": 0.746, "mean_absolute_difference_as_percent_of_the_mean_size": 11.3, "mean_absolute_difference_in_changes_between_members_as_percent_of_their_mean_size": 15.4}}}, {"quantity": "the wurtzite phase's thickness coupling kt², in %", "methods_and_checks": ["DFT, for one domain at 0 K, from structures that the learned potential PET-MAD proposed. Each functional has its own relaxations. This quantity wasn't checked against measurements in GaN."], "members": [{"member": "Ti", "r²SCAN+rVV10": 3.0, "r²SCAN": 2.5, "PBEsol": 2.9, "LDA": 3.3, "HSE06": 2.6}, {"member": "Zr", "r²SCAN+rVV10": 17.3, "r²SCAN": 16.0, "PBEsol": 17.1, "LDA": 18.8, "HSE06": 15.7}, {"member": "Hf", "r²SCAN+rVV10": 17.9, "r²SCAN": 15.5, "PBEsol": 18.3, "LDA": 20.1, "HSE06": 17.7}, {"member": "Si", "r²SCAN+rVV10": 1.6, "r²SCAN": 1.4, "PBEsol": 1.6, "LDA": 1.7, "HSE06": 1.6}, {"member": "Ge", "r²SCAN+rVV10": 1.3, "r²SCAN": 1.0, "PBEsol": 1.1, "LDA": 1.3, "HSE06": 1.2}, {"member": "Sn", "note": "Its own record lists a doubt. In r²SCAN+rVV10 and r²SCAN the wurtzite phase's gap is under 0.6 eV, where a functional's error in the gap can weigh heavily on the responses.", "r²SCAN+rVV10": 2.7, "r²SCAN": 2.3, "HSE06": 2.7}], "agreement": {"margin": 0.15, "all methods": {"on_each_member's_sign": {"agree": 6, "disagree": 0}, "on_each_pair's_order": {"agree": 13, "disagree": 1, "too_close_to_tell": 1}}, "r²SCAN against r²SCAN+rVV10": {"on_each_member's_sign": {"agree": 6, "disagree": 0}, "on_each_pair's_order": {"agree": 14, "disagree": 1}, "mean_difference": -0.85, "mean_absolute_difference_as_percent_of_the_mean_size": 11.6, "mean_absolute_difference_in_changes_between_members_as_percent_of_their_mean_size": 10.8}, "HSE06 against r²SCAN+rVV10": {"on_each_member's_sign": {"agree": 6, "disagree": 0}, "on_each_pair's_order": {"agree": 14, "disagree": 0, "too_close_to_tell": 1}, "mean_difference": -0.383, "mean_absolute_difference_as_percent_of_the_mean_size": 5.3, "mean_absolute_difference_in_changes_between_members_as_percent_of_their_mean_size": 7.1}, "PBEsol against r²SCAN+rVV10": {"on_each_member's_sign": {"agree": 5, "disagree": 0}, "on_each_pair's_order": {"agree": 10, "disagree": 0}, "mean_difference": -0.02, "mean_absolute_difference_as_percent_of_the_mean_size": 2.2, "mean_absolute_difference_in_changes_between_members_as_percent_of_their_mean_size": 2.9}, "LDA against r²SCAN+rVV10": {"on_each_member's_sign": {"agree": 5, "disagree": 0}, "on_each_pair's_order": {"agree": 10, "disagree": 0}, "mean_difference": 0.82, "mean_absolute_difference_as_percent_of_the_mean_size": 10.0, "mean_absolute_difference_in_changes_between_members_as_percent_of_their_mean_size": 11.9}}}, {"quantity": "the wurtzite phase's C33, in GPa", "methods_and_checks": ["DFT, for one domain at 0 K, from structures that the learned potential PET-MAD proposed. Each functional has its own relaxations. Against measurements, the stiffness of stress-free cells in r²SCAN+rVV10 had errors of −2 to +5% (5 values) in GaN."], "members": [{"member": "Ti", "r²SCAN+rVV10": 291.0, "r²SCAN": 289.0, "PBEsol": 277.0, "LDA": 295.0, "HSE06": 290.0}, {"member": "Zr", "r²SCAN+rVV10": 203.0, "r²SCAN": 204.0, "PBEsol": 186.0, "LDA": 197.0, "HSE06": 203.0}, {"member": "Hf", "r²SCAN+rVV10": 206.0, "r²SCAN": 208.0, "PBEsol": 192.0, "LDA": 202.0, "HSE06": 201.0}, {"member": "Si", "r²SCAN+rVV10": 400.0, "r²SCAN": 395.0, "PBEsol": 380.0, "LDA": 408.0, "HSE06": 395.0}, {"member": "Ge", "r²SCAN+rVV10": 377.0, "r²SCAN": 372.0, "PBEsol": 357.0, "LDA": 385.0, "HSE06": 373.0}, {"member": "Sn", "note": "Its own record lists a doubt. In r²SCAN+rVV10 and r²SCAN the wurtzite phase's gap is under 0.6 eV, where a functional's error in the gap can weigh heavily on the responses.", "r²SCAN+rVV10": 320.0, "r²SCAN": 316.0, "HSE06": 318.0}], "agreement": {"margin": 1.5, "all methods": {"on_each_member's_sign": {"agree": 6, "disagree": 0}, "on_each_pair's_order": {"agree": 14, "disagree": 1}}, "r²SCAN against r²SCAN+rVV10": {"on_each_member's_sign": {"agree": 6, "disagree": 0}, "on_each_pair's_order": {"agree": 15, "disagree": 0}, "mean_difference": -2.17, "mean_absolute_difference_as_percent_of_the_mean_size": 1.1, "mean_absolute_difference_in_changes_between_members_as_percent_of_their_mean_size": 3.6}, "HSE06 against r²SCAN+rVV10": {"on_each_member's_sign": {"agree": 6, "disagree": 0}, "on_each_pair's_order": {"agree": 14, "disagree": 1}, "mean_difference": -2.83, "mean_absolute_difference_as_percent_of_the_mean_size": 0.9, "mean_absolute_difference_in_changes_between_members_as_percent_of_their_mean_size": 2.6}, "PBEsol against r²SCAN+rVV10": {"on_each_member's_sign": {"agree": 5, "disagree": 0}, "on_each_pair's_order": {"agree": 10, "disagree": 0}, "mean_difference": -17.0, "mean_absolute_difference_as_percent_of_the_mean_size": 5.8, "mean_absolute_difference_in_changes_between_members_as_percent_of_their_mean_size": 3.2}, "LDA against r²SCAN+rVV10": {"on_each_member's_sign": {"agree": 5, "disagree": 0}, "on_each_pair's_order": {"agree": 10, "disagree": 0}, "mean_difference": 2.0, "mean_absolute_difference_as_percent_of_the_mean_size": 2.0, "mean_absolute_difference_in_changes_between_members_as_percent_of_their_mean_size": 7.1}}}]}